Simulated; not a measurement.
{"formula": "MgHg2Te3", "space_group": "Cmc2_1", "property": "lattice thermal conductivity", "of": {"temperature_K": 300}, "method": {"name": "the phonons' Boltzmann equation with three-phonon, four-phonon and isotope scattering, and wave-like tunnelling between branches, on forces from r²SCAN+rVV10", "program": "The DFT code, phono3py 4.13 and FourPhonon 1.3, with our own scripts for the force constants", "known_error": "In our test of r²SCAN near 300 K on 7 crystals with such strongly damped phonons, it was typically a factor of 1.4 from the measured value, and mostly too low."}, "notes": ["Mg and Hg are ordered here on sites with like surroundings, over which a real sample may mix them at random. The conductivity is the ordered model's. Scattering by disorder is left out, so the disordered alloy's may be several times lower, above all where it mixes unlike masses.", "The conductivity is a mean over directions, for the perfect lattice as it is at 0 K, whether or not that survives to this temperature.", "The force constants were fitted to the forces in 118 randomly displaced supercells, with Born charges found by perturbation theory with r²SCAN.", "The strongest bonds set the cubic forces' share, which says little of a loosely held atom.", "The carriers' medians are weighted by the heat that each mode carries, and that of the free path needn't be the product of the other two. These medians follow whichever modes still carry the heat, so more scattering can raise them.", "Branches are counted from the lowest at each wavevector.", "The phonons' mesh has 810 wavevectors, and a listed mode's share of the heat is that of all its equivalent wavevectors together. The modes nearest Γ also stand for the longer waves that the mesh misses, so their shares, and those of the lowest frequencies, depend on the mesh. The four-phonon rates are sampled at random, so the lifetime and share of a mode that is scattered mostly that way can be far off.", "Tunnelling between branches is in the conductivity, and is left out of the shares of the heat and of the medians.", "An element's sites are numbered in the order in which the structure lists them.", "Wavevectors q are in the reciprocal axes of the conventional cell.", "The values leave out spin–orbit coupling.", "The remaining notes are on the crystal's structure and ground state.", "Without spin–orbit coupling, a narrow gap in r²SCAN+rVV10 of a compound of Sb, Te, Hg or Tl can be too wide as well as too narrow.", "With spin–orbit coupling a gap in r²SCAN+rVV10 is usually too narrow, so it needn't be nearer the real one than the gap without."], "caution": "Some of these results are doubtful; see the notes after them.", "structure": {"cell": {"a": 13.738, "b": 7.936, "c": 7.547}, "sites": [["Mg", "4a", 0, 0.1654, 0], ["Hg", "8b", 0.167, 0.3314, 0.4991], ["Te", "4a", 0, 0.1616, 0.3684], ["Te", "8b", 0.1642, 0.3326, 0.8743]], "relaxed_in": "r²SCAN+rVV10", "starting_structure": "a calculated one from the Open Quantum Materials Database"}, "values": {"conductivity_W_per_m_K": 0.4, "conductivity_by_axis_W_per_m_K": {"a": 0.35, "b": 0.37, "c": 0.5}, "isotopically_pure_conductivity_W_per_m_K": 0.41, "conductivity_in_100_nm_grains_W_per_m_K": 0.32, "conductivity_by_axis_within_one_100_nm_grain_W_per_m_K": {"a": 0.28, "b": 0.3, "c": 0.39}, "frequency_below_which_heat_is_carried_in_100_nm_grains_cm-1": {"50%": 25, "90%": 74}, "percent_of_heat_by_the_lowest_three_branches_in_100_nm_grains": 43, "lattice_thermal_diffusivity_mm2_per_s": 0.35, "isochoric_heat_capacity_MJ_per_m3_K": 1.17, "heat_carriers": {"median_free_path_nm": 16, "median_speed_km_per_s": 1.2, "median_lifetime_ps": 8.9, "percent_of_heat_capacity_that_carries_half_the_heat": 0.54}, "frequency_below_which_heat_is_carried_cm-1": {"50%": 16, "90%": 69}, "percent_of_heat_by_frequency_cm-1": {"0 to 10": 30, "10 to 20": 28, "20 to 30": 9, "30 to 40": 7, "40 to 50": 3, "50 to 60": 5, "60 to 70": 9, "70 to 80": 5, "over 80": 5}, "percent_of_heat_by_branch": {"1": 23, "2": 30, "3": 4, "4": 3, "5": 2, "6": 1, "7 to 36": 37}, "modes_that_carry_the_most_heat": [{"branch": 2, "at": "q = (0, 1/9, 0)", "equivalent_wavevectors": 2, "frequency_cm-1": 6, "speed_km_per_s": 1.4, "lifetime_ps": 180, "percent_of_heat": 4.6}, {"branch": 2, "at": "q = (0, 0, 1/9)", "equivalent_wavevectors": 2, "frequency_cm-1": 6, "speed_km_per_s": 1.2, "lifetime_ps": 190, "percent_of_heat": 4.1}, {"branch": 1, "at": "q = (0, 0, 1/9)", "equivalent_wavevectors": 2, "frequency_cm-1": 6, "speed_km_per_s": 1.2, "lifetime_ps": 190, "percent_of_heat": 3.9}, {"branch": 2, "at": "q = (1/5, 0, 0)", "equivalent_wavevectors": 2, "frequency_cm-1": 7, "speed_km_per_s": 1.3, "lifetime_ps": 120, "percent_of_heat": 3.0}, {"branch": 2, "at": "q = (1/5, 1/9, 0)", "equivalent_wavevectors": 4, "frequency_cm-1": 9, "speed_km_per_s": 1.2, "lifetime_ps": 77, "percent_of_heat": 2.9}, {"branch": 2, "at": "q = (1/5, 1/9, 1/9)", "equivalent_wavevectors": 8, "frequency_cm-1": 12, "speed_km_per_s": 1.4, "lifetime_ps": 30, "percent_of_heat": 2.5}, {"branch": 1, "at": "q = (1/5, 0, 1/9)", "equivalent_wavevectors": 4, "frequency_cm-1": 9, "speed_km_per_s": 1.2, "lifetime_ps": 67, "percent_of_heat": 2.5}, {"branch": 1, "at": "q = (1/5, 0, 0)", "equivalent_wavevectors": 2, "frequency_cm-1": 6, "speed_km_per_s": 1.3, "lifetime_ps": 100, "percent_of_heat": 2.4}], "heat_capacity_weighted_anharmonic_linewidth_percent_of_frequency": 7.6, "that_linewidth_without_four_phonon_scattering_percent": 4.9, "cubic_forces_at_classical_thermal_displacements_percent_of_harmonic": 28, "four_phonon_percent_of_heat_carrying_phonons_scattering": 39, "tunnelling_percent_of_conductivity": 23}, "ground_state": {"method": "r²SCAN+rVV10", "program": "dft", "energy_above_hull_meV_per_atom": 18, "magnetic_order": "none"}, "notes_on_the_results": {"notes": ["The conductivity would be 74% higher without four-phonon scattering, and unchanged in the relaxation-time approximation.", "Our own correction for the longest sound waves, which phono3py's mesh samples poorly, gives 12% of the conductivity.", "The grains' walls are taken to scatter every phonon. The conductivity in grains includes 0.09 W/(m K) of tunnelling, which was calculated again with the walls' scattering added to the modes' widths. The values by axis within one grain include tunnelling.", "Tunnelling isn't calculated again for the mean values without four-phonon scattering and with one isotope of each element, but is held at 0.09 W/(m K).", "By the fitted force constants, the lowest optical mode at Γ is 17 cm⁻¹, moving the atoms mostly along b, with 72% of its kinetic energy on Hg and 28% on Te (24% on Te2); and the lowest mode of the waves that double the cell, at q = (0, 0, 1/2), is 15 cm⁻¹, with 74% of its kinetic energy on Hg and 26% on Te (23% on Te2). Under 40 cm⁻¹ the fit can be off by tens of cm⁻¹, and can hide a weak instability. A mode can be low because its atoms are heavy, so these shares needn't show which atom is held most loosely.", "At 300 K its phonons are strongly damped. Heat then also shifts their frequencies, which is left out, and can change the value by a third or more.", "A separate calculation of its harmonic spectrum, by frozen waves, found no imaginary mode at its own wavevectors."]}, "run_times": {"this_property": ["Drawing of randomly displaced supercells: 1 s on 4 vCPUs (AMD EPYC).", "r²SCAN+rVV10 single point, 122 runs: from 6 s (36 atoms, 4 k-points) to 43 s (36 atoms, 3×3×3 k-mesh) on 16 vCPUs (AMD EPYC), summing to 32 min.", "r²SCAN DFPT permittivity and Born charges with their ground state (12 atoms, 90 k-points, further k-points of its own for the field's response): 1.9 min on 16 vCPUs (AMD EPYC).", "phono3py and FourPhonon, phonon Boltzmann transport with three-phonon scattering and randomly sampled four-phonon processes, after a fit of force constants to given forces (12 atoms, 810 three-phonon q-points): 3.8 min on 16 vCPUs (Intel Xeon).", "Together these used 10 vCPU-hours."]}}